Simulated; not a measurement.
{"formula": "AlSbO4", "space_group": "Pnc2", "property": "Mössbauer parameters", "of": {"nucleus": "121Sb"}, "method": {"name": "r²SCAN", "program": "dft", "known_error": "In our tests its isomer shifts missed 16 measured ones by 0.5 mm/s on average, and its quadrupole couplings missed 83 measured ones of various elements, three of them Sb's, by 10% in the median."}, "notes": ["The parameters are for atoms at rest. Velocities are for the γ ray of 37.13 keV. The coupling is eQVzz, for the ground level's tabulated quadrupole moment Q of −543 mb (Stone, IAEA, INDC(NDS)-0833, 2021).", "The isomer shift is against InSb, from the density at the nucleus by a straight line that is fitted to the measured shifts of 16 sites. In our tests that line put InSb itself at +0.47 mm/s, and not at zero. How well it ranks similar crystals hasn't been tested.", "Spin–orbit coupling is left out, which can move the gradients at and beside Sb. In our tests it moved some heavy elements' by next to nothing, and Bi's in Bi₂Se₃ by over half.", "The remaining notes are on the crystal's structure and ground state.", "The gap in r²SCAN is typically 20 to 30% too narrow, by our tests."], "values": {"sites": {"Sb": {"isomer_shift_mm_per_s": 8.41, "quadrupole_coupling_mm_per_s": 5.38, "Vzz_1e21_V_per_m2": -12.3, "asymmetry": 0.38, "Vzz_axis": "towards a neighbouring O"}}}, "structure": {"cell": {"a": 4.881, "b": 4.489, "c": 5.518}, "sites": [["Al", "2a", 0, 0, 0], ["Sb", "2b", 0.5, 0, 0.3214], ["O", "4c", 0.1667, 0.2341, 0.2735], ["O", "4c", 0.3201, 0.7258, 0.5472]], "relaxed_in": "r²SCAN", "starting_structure": "a calculated one from the Alexandria database"}, "ground_state": {"method": "r²SCAN", "program": "dft", "energy_above_hull_meV_per_atom": 34, "magnetic_order": "none"}, "notes_on_the_results": {"notes": ["By Löwdin's projections, Sb's valence shell holds 0.95 s and 1.72 p electrons, of which the p orbital along the axis of Vzz holds 0.58 electrons, and the two across it 0.57 each on average. These counts move charge from anions to cations, so they compare only between sites with like neighbours, and to about 0.03 electron. In our tests an imbalance of under 0.2 electron followed the gradient poorly. In a few test crystals an s electron was worth about −19 mm/s of shift, and a p electron +1.", "The remaining notes are on the crystal's structure and ground state.", "The crystal lies 34 meV per atom above another structure of this formula, one from OQMD in space group I4_1md."]}, "run_times": {"this_property": ["r²SCAN single point with electric field gradients (12 atoms, 300 k-points): 15 s on 4 vCPUs (AMD EPYC).", "r²SCAN single point (12 atoms, 300 k-points): 21 s on 4 vCPUs (AMD EPYC).", "Together these used 2.4 vCPU-minutes."]}}